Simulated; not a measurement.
{"film": "NiAl", "face": "NiAl(110)", "precursor": "NiCp(NO)", "co_reactants": ["AlI3", "H2"], "abbreviations": {"CpH": "cyclopentadiene, C5H6", "Cp": "cyclopentadienyl, C5H5"}, "about": "A calculated cycle of thermal atomic layer deposition (ALD), in growth on one face of the film itself, so it says nothing of nucleation on another material. Its values are calculated, and use a measurement only where they say so. The precursor and the process may never have been tried, and volatility wasn't calculated. * marks an adsorbed species, (g) a gas and (s) a solid. Formulas show which atoms are joined, and no multiple bonds.", "caveat": "In rev-vdW-DF2's tests of this slab with Cl, CO and an adatom, a finer k-mesh than the energies' moved an energy of adsorption by up to 0.02 eV (1.2%), a wider cell (where the site was the same) by 0.01 eV (1.1%), and more held layers by 0.04 eV (2.9%), where the percentages are of those energies' mean size.", "series": ["Thermal ALD on NiAl(110) with AlI3 and then H2, in which the metal's precursor changes", "Thermal ALD on NiAl(110) from NiCp(NO), in which the co-reactant changes", "Thermal ALD from NiCp(NO) and AlI3 and then H2, in which the film or its face changes"], "conditions": "NiCp(NO) at 10 Pa for 2 s, then AlI3 at 100 Pa for 10 s, then H2 at 100 Pa for 10 s, each followed by 5 s in vacuum. Single AlI3 units are in equilibrium with larger molecules, which are taken to land as such units with no barrier.", "method": {"slab": "The slab was cut from the crystal at rev-vdW-DF2's lattice (a = 2.881 Å), and is 6.2 Å thick, with its lowest 50% of atoms held and Al and Ni outermost. In rev-vdW-DF2 it had the lowest surface energy of 8 endings of 5 low-index faces that aren't polar, each in its smallest cell, at chemical potentials midway between those of the film's equilibria with its two neighbouring solids.", "dft": "Plane-wave PAW DFT in our DFT code. Each adsorbed fragment and each step was calculated alone on a slab about 11 to 14 Å wide. Learned potentials proposed poses and paths, and rev-vdW-DF2 gave the structures and the adsorbates' harmonic vibrations. r²SCAN+rVV10, optB88-vdW and RPBE are single points on those. optB88-vdW is close kin to rev-vdW-DF2, so their agreement shows little. RPBE has no dispersion, and can leave a molecule unbound on those structures, which acts as a false barrier to its landing, so its kinetics means little for bulky precursors.", "network": "The steps were listed by rule: the loss of each ligand, the scissions of small fragments, chosen transfers of H and of ligands, and the ways to volatile products. A step outside that list may be faster. A metal complex or silane that any of our cycles doses is taken only in the pose in which it lands, even where a step makes it on the face. Some have a form that is lower by 0.2 to about 2 eV, so such a step can be far too slow. A larger ligand breaks down only by the one or two routes that a rough search with the learned potential PET-MAD found easiest, and takes H in one order. That choice matters: for one Ru precursor, adding other cycles' carbon fragments cut the growth 7 to 600 times, and the precursor's own deposition thousands of times. The co-reactant by itself runs on all this cycle's steps, which depend on the precursor's ligands, so its own deposit, and whether growth counts as self-limited, can differ greatly between cycles on one face.", "rates": "Harmonic transition-state theory, on the adsorbates' own modes less a saddle's lowest, with those under 50 cm⁻¹ raised to that, and ideal gases with their full entropy. There's no tunnelling, and equivalent paths count once. Diffusion and a molecule's landing in its adsorbed state are assumed to have no barrier. An atom joins or leaves a solid, with no barrier, as a bare adatom. On a flat face a lone one usually lies well above the solid, so the last ligand may leave more easily at a real step or island. A metal atom can also do so with one of the face's O, as at a kink, and in a further run with one halogen. Either can give etching, which may or may not be real. Where DFT's layers of a compound film's own elements, or of Al or Zn, gather into islands, atoms also pass straight between those and the solids, which can speed etching as well as growth, though a step's values are a lone adatom's. Other atoms first have to leave theirs.", "simulation": "Our own mean-field rate equations, with 15 sites a nm² and nothing fitted to measurements, ran from the clean face for up to 100 cycles. Residues can go on building up for thousands, so even a growth that isn't marked as still changing may later fall, or stop. By-products never return, one with a metal, Si or B but no C or H leaves no faster than its vapour pressure in that functional allows (where it isn't also a reactant, and the calculated solids and 100 Pa of O2 can make it up; RPBE's is often many powers of ten above the others', and can give false etching), and the face keeps its structure. In a cycle, residues stay on top and block the face, and a solid that their chemical potentials favour is only noted. The precursor was also run by itself, on the steps that all its cycles on this face share, and once more with its metal's carbides, nitrides, oxides and phosphides free to grow and one atomic layer of the film within reach. Any carbon of its own can also become graphite, with no barrier, in a third such run, and in no other. In those three its own O, and its N except on a nitride, are crowded as its other fragments are. No other solid has a surface of its own, so the model can miss the growth of an oxide that ends a real window. The cycles ended sooner only where they repeated exactly, or were very slow to integrate. Any others are marked as still changing if their deposit varied by over 5% plus 0.005 atoms a nm² in the last 30, unless they swing. A swing's mean can depend on the time steps. The metal and each calculated compound of the film's two elements can grow, with no barrier to nucleation or to mixing, though a bare metal atom reaches a compound only through its pure solid, and one atomic layer of the earlier film can react in each cycle, or in the whole of a reactant's run by itself. Many windows rest on that depth. Bare foreign adatoms that are under 1e-20 a site name no solid, unless the face also holds islands of them, or bare carbon chains.", "crowding": "A fragment's binding weakens as in DFT's layers of it, or of one with the same two or more atoms other than H, and steeply beyond the densest, which a small cell can make too sharp for a large ligand. Any other, and NH3, is raised by the layer's spreading pressure times its van der Waals footprint, and if it's volatile by at most its binding. Any attraction in DFT's layers is left out, unless single atoms gather into islands. A gas with a calculated vapour pressure counts as volatile above 1e-4 Pa, a sharp switch that can itself start or stop the growth. Only this cycle's own layers lend their curves, so another cycle on this face may crowd the same fragment differently. A molecule that may lie on top of the layer takes almost no room, so one that evaporates slowly can pile up past a layer. A metal complex's saddle is raised as its reactants are, and any other by the mean of its two sides. There are no hydrogen bonds between unlike species, so NH3 and H2O are hindered too much. In 5678 of our rev-vdW-DF2 calculations of a fragment or a saddle in a layer of another, made after this rule was chosen, the mean rise was 0.52 eV, and 0.80 eV by this rule, whose mean error was 0.50 eV (77% of the rises' mean size). 40% of those layers were of O, CO, Cl or F, and 75% on pure metals. A full layer can jam, since a step's products need their whole size in it, which can give a false lack of growth. Growth can be very sensitive to those sizes: making one residue 7% smaller cut one cycle's a hundredfold, and giving fragments that differ only in H their own sizes, in place of one, moved some onsets by over 200 K, in several functionals alike. The model also assumes that H crowds only H, that bare metal atoms crowd only each other, that a co-reactant's own O, N, halogen, Si, B, Al or Zn species crowd only each other (but for O beside a halide or oxide precursor), and that all the rest crowd each other. In DFT's layers those groups do crowd each other. The assumption stands in for a real layer's defects and for reactions on top of it, so the groups' amounts can add up to more than a real face holds. One further run has a single group. Where a layer was calculated in two cells, and its lone fragment binds more strongly in the wider one than in the narrower, that gain is left out, as is any smaller repulsion."}, "checks_against_measurements": ["This model missed our pass mark against published processes (70% of each outcome right, and temperatures within 50 K, better than guessing their median and 75% in order). So did an earlier version, whose cases guided its changes. It ran at its own doses, on flat faces, and is fitted to no case, but wasn't built blind to any. Growth counted, self-limited or not, at any temperature that the paper tried, unless one foreign solid stayed favoured. The figures are rev-vdW-DF2's. Its new cases are too few for a pass. Of 6 processes that grew the metal, it grew it in 3, but all of those are just old cases with one more dose. In 6 that grew an oxide or a nitride, it grew no metal, but nothing else either. For 7 precursors, its temperatures of decomposition were a mean 219 K from the published ones (42% of the absolute temperature; +162 K with its sign), or 120 K (23%; +40 K) if their carbon can become graphite, against 85 K for guessing their median. Many of the published ones are only upper bounds, and one is disputed. On the old cases, which are no test of the changes, it grew the metal in 19 of the 24 that did (RPBE in 4, and rev-vdW-DF2 in 2 if every adsorbate crowds every other), and wrongly in 3 of the 11 that didn't. It was off by 78 K (16%; +58 K) in 18 lowest reported temperatures of growth, against 47 K for guessing, and by 267 K (50%; +255 K) in 8 of decomposition, or 126 K (24%; +37 K) with graphite, against 86 K. Temperatures outside 50 to 650 °C count as those ends, and without graphite 9 of the 15 precursors didn't decompose below 650 °C. Most of the processes that grew the metal burn the ligands of Ru, Rh or Ir, and none confirms the model's growth from a chloride, or of a silicide or an aluminide.", "Against the tabulated enthalpies of 26 whole reactions of 12 precursors (halides, carbonyls and RuO₄), for each molecule of precursor, the mean absolute error was 1.57 eV (47% of the mean size) in rev-vdW-DF2, 1.59 (47%) in r²SCAN+rVV10, 1.94 (57%) in optB88-vdW and 1.76 (52%) in RPBE. Every one was too far uphill in every method, so the methods' spread doesn't show this error. VASP repeated three of them in all but RPBE, and was a further 0.05 to 0.36 eV uphill (2% to 13% of the error). In rev-vdW-DF2, 93 differences between them of over 0.3 eV (5.1 on average) were 15% off, and 95% had the right sign. So rev-vdW-DF2 missed our pass mark (0.5 eV and 15%). For 3 that burn two precursors' ligands, the mean absolute error was 5.53 eV (8.9% of the mean size) in rev-vdW-DF2, 4.46 (7.1%) in r²SCAN+rVV10, 5.67 (9.1%) in optB88-vdW and 4.88 (7.8%) in RPBE. So rev-vdW-DF2 missed our pass mark (the same).", "Against 15 barriers of small molecules on Ru, Rh, Ir and NiAl, derived from measurements (three are those of functionals that match molecular beams, one of them RPBE), the mean absolute error was 0.41 eV (46% of the mean size) in rev-vdW-DF2, 0.50 (55%) in r²SCAN+rVV10, 0.35 (39%) in optB88-vdW and 0.16 (18%) in RPBE. On average rev-vdW-DF2 put the 7 from the gas 0.56 eV (77%) too low, the 5 splittings on the surface 0.29 eV (31%) too low and the 3 recombinations 0.28 eV (22%) too high. In rev-vdW-DF2, 29 differences between them of over 0.2 eV (0.87 on average) were 58% off, and 86% had the right sign. So rev-vdW-DF2 missed our pass mark (0.2 eV and 25%, with differences under 50% off and 85% right in sign). RPBE met it. Trends between faces are barely tested. No measured case had a halogen, a precursor or a large ligand, or was on Mo or a silicide.", "Against 9 binding energies of H, O and small molecules on Ru, Rh and Ir, derived from measurements, the mean absolute error was 0.33 eV (29% of the mean size) in rev-vdW-DF2, 0.49 (43%) in r²SCAN+rVV10, 0.33 (29%) in optB88-vdW and 0.29 (25%) in RPBE. In rev-vdW-DF2, all of them were too strong. RPBE's error is mostly that of NH₃ and two alkanes, which it binds too weakly or not at all. In rev-vdW-DF2, 7 differences between them of over 0.2 eV (0.61 on average) were 25% off, and 100% had the right sign. So rev-vdW-DF2 missed our pass mark (0.2 eV and 25%, with differences under 50% off and 85% right in sign). Trends between faces are barely tested. No measured case had a halogen, a precursor or a large ligand, or was on Mo or a compound."], "this_network": {"fragments": 96, "steps": {"with a saddle": 124, "with no saddle on their lowest proposed path": 8, "with an estimated top": 1, "dropped, since a fragment of theirs falls apart by itself": 2}, "layers": 21}, "how_steps_are_given": "Each functional's list is the reaction energy and the barrier (electronic, in eV), and log10 of the rate constant per second at 200, 300 and 400 °C. All are for the bare face, and count from reactants that lie apart, so crowding changes them. A rate is the constant times each reactant's coverage, and a landing's is for one site at its dose's pressure. The bonds and the prefactor are rev-vdW-DF2's, and the prefactor goes with the electronic barrier at 300 °C. The lists of fastest steps rank only scissions, chosen transfers and desorption, and not additions or most other reverse steps, which may be faster.", "cycle": {"simulation": "rev-vdW-DF2's at 450 °C", "outcome": "self-limited growth, with solid Al2O3 favoured", "its last cycle's balance for each Ni atom, to two figures, without traces but with side reactions, which an endless supply of gas can make huge": "NiCp(NO)(g) + 38 AlI3(g) + 14 H2(g) → 0.046 Ni5Al3(s) + 0.76 NiAl(s) + 0.12 AlCp(g) + 37 AlI(g) + 0.24 CpH(g) + 0.25 CH3CCH(g) + C2H2(g) + 0.32 HCN(g) + 0.064 CO(g) + 24 I2(g) + 0.58 NH3(g) + 0.91 H2O(g) + 25 HI(g) + 4.5 I(g)", "route": "One closed route along that cycle's net flows, for one unit of NiAl. Others run beside it, so its net reaction needn't be the balance.", "net": {"reaction": "NiCp(NO)(g) + AlI3(g) + 9/2 H2(g) → NiAl(s) + CpH(g) + NH3(g) + H2O(g) + 3 HI(g)", "electronic energy, and free energy at 200, 300 and 400 °C with each gas at 1 bar, in eV": {"rev-vdW-DF2": [-1.79, -1.31, -1.3, -1.28], "r²SCAN+rVV10": [-2.13, -1.64, -1.64, -1.62], "optB88-vdW": [-1.51, -1.03, -1.02, -1.0], "RPBE": [-1.69, -1.2, -1.2, -1.18]}, "agreement": "The functionals agree on the sign at 300 °C, where they differ by up to 0.62 eV, or 48% of its mean size.", "by_other_methods": {"about": "Enthalpy at 298 K, partly from measurement. The gases and the solid's free atoms are in each method, in Gaussians, with rev-vdW-DF2's vibrations. The atoms condense by their elements' measured enthalpies of sublimation (CRC Handbook, 2000), and a compound forms from its elements in rev-vdW-DF2. It has no spin–orbit coupling, whose lowering of a heavy atom would put deposition further downhill. No rate or simulation uses it. Against the tabulated enthalpies of 12 reductions of gaseous halides and oxides by H₂, the mean absolute error was 0.46 eV (20% of the mean size) in ωB97M-V, 0.55 (23%) in ωB97M(2) and 0.35 (15%) in CCSD(T). So ωB97M-V missed our pass mark (0.5 eV and 15%). On the 26 reactions by which the slabs' methods were checked, the mean absolute error was 0.72 eV (21% of the mean size) in ωB97M-V, 0.85 (25%) in ωB97M(2) and 0.32 (9.4%) in CCSD(T). On the 3 that burn ligands, the mean absolute error was 1.68 eV (2.7% of the mean size) in ωB97M-V, 1.68 (2.7%) in ωB97M(2) and 0.32 (2.1%) in CCSD(T) (on the 1 that gave a value). No scored case had Rh or Ir. The double hybrid ωB97M(2) can break down on Ni and Co complexes: it gives 4.0 eV for Ni(CO)4 → Ni + 4 CO, over twice CCSD(T)'s 1.9. No scored case had Co.", "enthalpy_at_25_°C_eV": {"CCSD(T)": -1.6, "ωB97M-V": -3.12, "ωB97M(2)": -1.1}}}, "doses": [{"dose": "NiCp(NO)", "sum": "3/2 NiAl(s) + NiCp(NO)(g) → 1/2 Ni5Al3(s) + CCHCHCC* + 3/2 H2(g) + N* + O*", "steps": [{"step": "NiCp(NO)(g) → NiCp(NO)*", "rev-vdW-DF2": [-2.1, 0.0, 3.8, 3.8, 3.7], "r²SCAN+rVV10": [-2.5, 0.0, 3.8, 3.8, 3.7], "optB88-vdW": [-2.23, 0.0, 3.8, 3.8, 3.7], "RPBE": [-0.57, 0.0, 3.8, 3.8, 3.4]}, {"step": "NiCp(NO)* → Ni(Cp)* + NO*", "rev-vdW-DF2": [0.05, 0.6, 7.1, 8.2, 8.9], "r²SCAN+rVV10": [0.05, 0.63, 6.7, 7.8, 8.7], "optB88-vdW": [0.06, 0.61, 6.9, 8.0, 8.8], "RPBE": [0.17, 0.66, 6.5, 7.6, 8.5], "bonds_at_the_saddle": "Ni–N 2.65 Å", "log10_prefactor": 13.4}, {"step": "Ni(Cp)* → Ni* + (Cp)*", "rev-vdW-DF2": [1.39, 1.74, -5.3, -2.1, 0.1], "r²SCAN+rVV10": [1.48, 1.93, -7.4, -3.9, -1.4], "optB88-vdW": [1.47, 1.74, -5.3, -2.2, 0.0], "RPBE": [1.8, 2.07, -8.8, -5.1, -2.4], "bonds_at_the_saddle": "Ni–C 2.98 Å", "log10_prefactor": 13.1}, {"step": "(Cp)* → cyclo[CCHCHCHCH]* + H*", "rev-vdW-DF2": [0.32, 1.06, 4.3, 6.1, 7.4], "r²SCAN+rVV10": [0.31, 1.13, 3.6, 5.5, 6.9], "optB88-vdW": [0.28, 1.0, 5.0, 6.7, 7.9], "RPBE": [0.35, 0.89, 6.2, 7.7, 8.7], "bonds_at_the_saddle": "C–H 1.81 Å", "log10_prefactor": 15.5}, {"step": "cyclo[CCHCHCHCH]* → cyclo[CCCHCHCH]* + H*", "rev-vdW-DF2": [0.14, 0.7, 6.8, 8.0, 8.8], "r²SCAN+rVV10": [0.0, 0.71, 6.7, 7.9, 8.7], "optB88-vdW": [0.15, 0.69, 6.9, 8.0, 8.8], "RPBE": [0.01, 0.66, 7.3, 8.3, 9.1], "bonds_at_the_saddle": "C–H 1.69 Å", "log10_prefactor": 14.1}, {"step": "cyclo[CCCHCHCH]* → CCHCHCHC*", "rev-vdW-DF2": [-0.09, 0.7, 6.0, 7.2, 8.1], "r²SCAN+rVV10": [-0.18, 0.76, 5.3, 6.7, 7.6], "optB88-vdW": [-0.06, 0.7, 6.0, 7.3, 8.1], "RPBE": [-0.02, 0.78, 5.2, 6.6, 7.5], "bonds_at_the_saddle": "C–C 2.06 Å", "log10_prefactor": 13.4}, {"step": "CCHCHCHC* → CCHCHCC* + H*", "rev-vdW-DF2": [0.73, 2.03, -7.1, -3.6, -1.1], "r²SCAN+rVV10": [0.68, 2.03, -7.1, -3.6, -1.1], "optB88-vdW": [0.74, 2.14, -8.3, -4.6, -2.0], "RPBE": [0.86, 2.31, -10.0, -6.0, -3.2], "bonds_at_the_saddle": "C–H 1.57 Å", "log10_prefactor": 14.3}, {"step": "NO* → N* + O*", "rev-vdW-DF2": [-2.55, 0.24, 10.4, 10.8, 11.1], "r²SCAN+rVV10": [-2.72, 0.28, 9.9, 10.4, 10.8], "optB88-vdW": [-2.67, 0.19, 10.9, 11.2, 11.5], "RPBE": [-2.45, 0.35, 9.1, 9.8, 10.2], "bonds_at_the_saddle": "N–O 1.76 Å", "log10_prefactor": 12.9}, {"step": "2 H* → H2*", "times": "3/2", "note": "Its top is the highest of several saddles.", "rev-vdW-DF2": [0.57, 0.78, 5.4, 6.9, 7.9], "r²SCAN+rVV10": [0.86, 0.87, 4.4, 6.1, 7.3], "optB88-vdW": [0.44, 0.78, 5.5, 7.0, 8.0], "RPBE": [0.36, 0.74, 5.8, 7.3, 8.3], "bonds_at_the_saddle": "H–H 1.26 Å", "log10_prefactor": 13.8}, {"step": "H2* → H2(g)", "times": "3/2", "rev-vdW-DF2": [0.04, 0.04, 11.8, 11.7, 11.6], "r²SCAN+rVV10": [0.04, 0.04, 11.8, 11.7, 11.6], "optB88-vdW": [0.05, 0.05, 11.6, 11.6, 11.5], "RPBE": [-0.01, 0.0, 12.3, 12.1, 11.9], "log10_prefactor": 12.0}, {"step": "Ni* → Ni(s)", "reaction_energy_eV": {"rev-vdW-DF2": -0.96, "r²SCAN+rVV10": -1.2, "optB88-vdW": -0.92, "RPBE": -0.87}}, {"step": "5/2 NiAl(s) → 1/2 Ni5Al3(s) + Al*", "times": "3/5", "reaction_energy_eV": {"rev-vdW-DF2": 1.19, "r²SCAN+rVV10": 1.42, "optB88-vdW": 1.12, "RPBE": 1.33}}, {"step": "2/3 Ni(s) + Al* → 1/3 Ni2Al3(s)", "times": "3/2", "reaction_energy_eV": {"rev-vdW-DF2": -1.22, "r²SCAN+rVV10": -1.33, "optB88-vdW": -1.2, "RPBE": -1.33}}, {"step": "5/9 Ni2Al3(s) → 2/9 Ni5Al3(s) + Al*", "times": "9/10", "reaction_energy_eV": {"rev-vdW-DF2": 0.91, "r²SCAN+rVV10": 1.05, "optB88-vdW": 0.9, "RPBE": 1.02}}]}, {"dose": "AlI3", "sum": "1/2 Ni5Al3(s) + AlI3(g) → 5/2 NiAl(s) + 3 I*", "steps": [{"step": "AlI3(g) → AlI3*", "rev-vdW-DF2": [-2.06, 0.0, 4.6, 4.6, 4.5], "r²SCAN+rVV10": [-2.22, 0.0, 4.4, 4.6, 4.5], "optB88-vdW": [-2.06, 0.0, 4.6, 4.6, 4.5], "RPBE": [-0.83, 0.0, 4.6, 4.6, 4.5]}, {"step": "AlI3* → AlI2* + I*, with no saddle by assumption", "note": "Many starts of AlI3* fell apart as they relaxed on the learned potential PET-MAD, so the simulation lets it split and rejoin with no saddle, beside any path that has one. DFT didn't test that.", "reaction_energy_eV": {"rev-vdW-DF2": -0.26, "r²SCAN+rVV10": -0.41, "optB88-vdW": -0.18, "RPBE": -0.27}}, {"step": "AlI2* → AlI* + I*", "rev-vdW-DF2": [-0.11, 0.09, 11.2, 11.4, 11.5], "r²SCAN+rVV10": [-0.24, 0.07, 11.5, 11.6, 11.7], "optB88-vdW": [-0.03, 0.12, 10.9, 11.1, 11.3], "RPBE": [-0.08, 0.12, 11.0, 11.2, 11.3], "bonds_at_the_saddle": "Al–I 2.90 Å", "log10_prefactor": 12.2}, {"step": "AlI* → Al* + I*", "rev-vdW-DF2": [0.5, 0.65, 5.7, 6.9, 7.7], "r²SCAN+rVV10": [0.57, 0.8, 4.0, 5.5, 6.5], "optB88-vdW": [0.56, 0.68, 5.4, 6.6, 7.5], "RPBE": [0.87, 0.96, 2.3, 4.1, 5.3], "bonds_at_the_saddle": "Al–I 2.98 Å", "log10_prefactor": 12.6}, {"step": "1/2 Ni5Al3(s) + Al* → 5/2 NiAl(s)", "reaction_energy_eV": {"rev-vdW-DF2": -1.19, "r²SCAN+rVV10": -1.42, "optB88-vdW": -1.12, "RPBE": -1.33}}]}, {"dose": "H2", "sum": "CCHCHCC* + 6 H2(g) + 3 I* + N* + O* → CpH(g) + NH3(g) + H2O(g) + 3 HI(g)", "steps": [{"step": "H2(g) → H2*", "times": "6", "rev-vdW-DF2": [-0.04, 0.0, 5.8, 5.7, 5.7], "r²SCAN+rVV10": [-0.04, 0.0, 5.8, 5.7, 5.7], "optB88-vdW": [-0.05, 0.0, 5.8, 5.7, 5.7], "RPBE": [0.01, 0.01, 5.8, 5.7, 5.7]}, {"step": "H2* → 2 H*", "times": "6", "note": "Its top is the highest of several saddles.", "rev-vdW-DF2": [-0.57, 0.21, 8.8, 9.0, 9.2], "r²SCAN+rVV10": [-0.86, 0.01, 10.9, 10.8, 10.7], "optB88-vdW": [-0.44, 0.33, 7.5, 8.0, 8.3], "RPBE": [-0.36, 0.38, 6.9, 7.5, 7.9], "bonds_at_the_saddle": "H–H 1.26 Å", "log10_prefactor": 10.9}, {"step": "CCHCHCC* + H* → CCHCHCHC*", "rev-vdW-DF2": [-0.73, 1.3, -1.2, 1.2, 2.9], "r²SCAN+rVV10": [-0.68, 1.34, -1.6, 0.8, 2.6], "optB88-vdW": [-0.74, 1.4, -2.2, 0.4, 2.2], "RPBE": [-0.86, 1.45, -2.8, -0.1, 1.8], "bonds_at_the_saddle": "C–H 1.57 Å", "log10_prefactor": 12.7}, {"step": "CCHCHCHC* → cyclo[CCCHCHCH]*", "rev-vdW-DF2": [0.09, 0.79, 4.8, 6.2, 7.3], "r²SCAN+rVV10": [0.18, 0.94, 3.2, 4.9, 6.2], "optB88-vdW": [0.06, 0.76, 5.1, 6.5, 7.5], "RPBE": [0.02, 0.79, 4.7, 6.2, 7.2], "bonds_at_the_saddle": "C–C 2.06 Å", "log10_prefactor": 13.2}, {"step": "cyclo[CCCHCHCH]* + H* → cyclo[CCHCHCHCH]*", "rev-vdW-DF2": [-0.14, 0.56, 6.8, 7.9, 8.7], "r²SCAN+rVV10": [0.0, 0.71, 5.3, 6.6, 7.6], "optB88-vdW": [-0.15, 0.54, 7.1, 8.2, 8.9], "RPBE": [-0.01, 0.65, 6.0, 7.2, 8.1], "bonds_at_the_saddle": "C–H 1.69 Å", "log10_prefactor": 12.9}, {"step": "cyclo[CCHCHCHCH]* + H* → (Cp)*", "rev-vdW-DF2": [-0.32, 0.75, 6.2, 7.6, 8.6], "r²SCAN+rVV10": [-0.31, 0.82, 5.4, 7.0, 8.1], "optB88-vdW": [-0.28, 0.72, 6.5, 7.9, 8.8], "RPBE": [-0.35, 0.54, 8.4, 9.4, 10.1], "bonds_at_the_saddle": "C–H 1.81 Å", "log10_prefactor": 14.2}, {"step": "(Cp)* + H* → CpH*", "rev-vdW-DF2": [0.25, 0.92, 4.5, 6.3, 7.5], "r²SCAN+rVV10": [0.38, 1.23, 1.2, 3.5, 5.1], "optB88-vdW": [0.22, 0.76, 6.3, 7.7, 8.7], "RPBE": [0.1, 0.58, 8.2, 9.3, 10.1], "bonds_at_the_saddle": "C–H 1.57 Å", "log10_prefactor": 14.4}, {"step": "CpH* → CpH(g)", "rev-vdW-DF2": [0.67, 0.67, 11.1, 12.3, 13.0], "r²SCAN+rVV10": [0.94, 0.94, 8.3, 9.9, 11.1], "optB88-vdW": [0.52, 0.52, 12.7, 13.1, 13.1], "RPBE": [-0.51, 0.0, 13.0, 13.1, 13.1], "log10_prefactor": 18.2}, {"step": "H* + I* → HI*", "times": "3", "note": "Its lowest proposed path had no saddle. Any further barrier is the height of a pose on that path over the lowest one.", "rev-vdW-DF2": [1.55, 1.55, -2.6, 0.3, 2.3], "r²SCAN+rVV10": [1.88, 1.88, -6.0, -2.6, -0.1], "optB88-vdW": [1.45, 1.45, -1.5, 1.2, 3.0], "RPBE": [1.32, 1.35, -0.4, 2.1, 3.8], "log10_prefactor": 13.9}, {"step": "HI* → HI(g)", "times": "3", "rev-vdW-DF2": [0.36, 0.36, 10.2, 10.8, 11.2], "r²SCAN+rVV10": [0.37, 0.37, 10.1, 10.7, 11.1], "optB88-vdW": [0.4, 0.4, 9.8, 10.5, 10.9], "RPBE": [-0.03, 0.0, 13.0, 13.1, 13.1], "log10_prefactor": 14.0}, {"step": "H* + N* → NH*", "rev-vdW-DF2": [-0.43, 1.31, -0.5, 1.9, 3.6], "r²SCAN+rVV10": [-0.34, 1.45, -1.9, 0.7, 2.6], "optB88-vdW": [-0.49, 1.34, -0.8, 1.7, 3.4], "RPBE": [-0.57, 1.26, 0.0, 2.4, 4.0], "bonds_at_the_saddle": "N–H 1.53 Å", "log10_prefactor": 13.5}, {"step": "NH* + H* → NH2*", "rev-vdW-DF2": [0.17, 1.14, 1.5, 3.6, 5.1], "r²SCAN+rVV10": [0.35, 1.24, 0.5, 2.8, 4.3], "optB88-vdW": [0.14, 1.17, 1.2, 3.3, 4.8], "RPBE": [0.01, 1.1, 2.0, 4.0, 5.4], "bonds_at_the_saddle": "N–H 1.41 Å", "log10_prefactor": 13.6}, {"step": "NH2* + H* → NH3*", "rev-vdW-DF2": [-0.12, 1.02, 3.1, 5.0, 6.3], "r²SCAN+rVV10": [-0.07, 1.12, 2.0, 4.0, 5.5], "optB88-vdW": [-0.11, 1.03, 3.0, 4.9, 6.2], "RPBE": [-0.32, 0.94, 3.9, 5.6, 6.8], "bonds_at_the_saddle": "N–H 1.65 Å", "log10_prefactor": 13.9}, {"step": "NH3* → NH3(g)", "rev-vdW-DF2": [0.88, 0.88, 6.7, 8.1, 9.1], "r²SCAN+rVV10": [0.98, 0.98, 5.6, 7.2, 8.3], "optB88-vdW": [0.88, 0.88, 6.6, 8.0, 9.0], "RPBE": [0.48, 0.48, 10.9, 11.6, 12.0], "log10_prefactor": 15.8}, {"step": "H* + O* → OH*", "rev-vdW-DF2": [0.37, 1.26, 0.4, 2.7, 4.3], "r²SCAN+rVV10": [0.48, 1.44, -1.5, 1.1, 2.9], "optB88-vdW": [0.4, 1.28, 0.2, 2.5, 4.2], "RPBE": [0.27, 1.21, 0.9, 3.1, 4.6], "bonds_at_the_saddle": "O–H 1.40 Å", "log10_prefactor": 13.7}, {"step": "OH* + H* → H2O*", "rev-vdW-DF2": [0.48, 1.05, 2.1, 4.0, 5.4], "r²SCAN+rVV10": [0.61, 1.21, 0.4, 2.6, 4.1], "optB88-vdW": [0.51, 1.06, 1.9, 3.9, 5.2], "RPBE": [0.23, 0.91, 3.6, 5.2, 6.4], "bonds_at_the_saddle": "O–H 1.40 Å", "log10_prefactor": 13.2}, {"step": "H2O* → H2O(g)", "rev-vdW-DF2": [0.55, 0.55, 9.9, 10.8, 11.3], "r²SCAN+rVV10": [0.64, 0.64, 8.9, 9.9, 10.6], "optB88-vdW": [0.56, 0.56, 9.9, 10.7, 11.3], "RPBE": [0.2, 0.2, 13.0, 13.1, 13.1], "log10_prefactor": 15.6}]}]}, "competing_reactions": {"fastest_steps_of_each_reactant_and_ligand": {"NiCp(NO)*": [{"step": "NiCp(NO)* → Ni(Cp)* + NO*", "values": "as above"}, {"step": "NiCp(NO)* → Ni(cyclo[CCHCHCHCH])(NO)* + H*", "rev-vdW-DF2": [0.67, 1.54, -2.0, 0.6, 2.4], "r²SCAN+rVV10": [0.65, 1.52, -1.8, 0.7, 2.5], "optB88-vdW": [0.72, 1.66, -3.3, -0.5, 1.4], "RPBE": [0.89, 1.88, -5.6, -2.4, -0.2], "bonds_at_the_saddle": "C–H 1.69 Å", "log10_prefactor": 14.1}, {"step": "NiCp(NO)* → NiCp(NO)(g)", "rev-vdW-DF2": [2.1, 2.1, -4.4, -0.6, 2.1], "r²SCAN+rVV10": [2.5, 2.5, -8.6, -4.1, -0.9], "optB88-vdW": [2.23, 2.23, -5.7, -1.7, 1.1], "RPBE": [0.57, 0.57, 11.9, 12.9, 13.1], "log10_prefactor": 17.9}], "AlI3*": [{"step": "AlI3* → AlI2* + I*", "rev-vdW-DF2": [-0.26, 0.0, 13.0, 13.1, 13.1], "r²SCAN+rVV10": [-0.41, 0.0, 13.0, 13.1, 13.1], "optB88-vdW": [-0.18, 0.0, 12.9, 12.8, 12.7], "RPBE": [-0.27, 0.0, 13.0, 13.1, 13.0], "bonds_at_the_saddle": "Al–I 4.35 Å", "log10_prefactor": 13.1}, {"step": "AlI3* → AlI3(g)", "rev-vdW-DF2": [2.06, 2.06, -4.2, -0.6, 1.9], "r²SCAN+rVV10": [2.22, 2.22, -5.9, -2.0, 0.7], "optB88-vdW": [2.06, 2.06, -4.2, -0.6, 1.9], "RPBE": [0.83, 0.83, 8.9, 10.2, 11.1], "log10_prefactor": 17.5}], "H2*": [{"step": "H2* → H2(g)", "values": "as above"}, {"step": "H2* → 2 H*", "values": "as above"}], "(Cp)*": [{"step": "(Cp)* → cyclo[CCHCHCHCH]* + H*", "values": "as above"}], "NO*": [{"step": "NO* → N* + O*", "values": "as above"}, {"step": "NO* → NO(g)", "rev-vdW-DF2": [2.03, 2.03, -4.4, -0.8, 1.8], "r²SCAN+rVV10": [2.14, 2.14, -5.6, -1.7, 1.0], "optB88-vdW": [2.07, 2.07, -4.8, -1.1, 1.5], "RPBE": [1.06, 1.06, 5.9, 7.8, 9.1], "log10_prefactor": 17.1}]}, "the_precursor_alone": {"about": "One dose and purge of the precursor on the clean face at 400 °C, in rev-vdW-DF2's simulation.", "gases_given_off_less_taken_up_per_nm2": {"H2(g)": 2.7, "NiCp(NO)(g)": -2.4, "N2(g)": 0.02, "HCN(g)": 0.0098, "CpH(g)": 0.0068}, "left_on_each_nm2": {"O*": 2.4, "N*": 2.3, "CCHCHCHC*": 1.4, "CCHCHCC*": 0.76, "cyclo[CCCHCHCH]*": 0.19}, "one_of_its_routes": "3/2 NiAl(s) + NiCp(NO)(g) → 1/2 Ni5Al3(s) + CCHCHCHC* + H2(g) + N* + O*", "steps": [{"step": "NiCp(NO)(g) → NiCp(NO)*", "values": "as above"}, {"step": "NiCp(NO)* → Ni(Cp)* + NO*", "values": "as above"}, {"step": "Ni(Cp)* → Ni* + (Cp)*", "values": "as above"}, {"step": "(Cp)* → cyclo[CCHCHCHCH]* + H*", "values": "as above"}, {"step": "cyclo[CCHCHCHCH]* → cyclo[CCCHCHCH]* + H*", "values": "as above"}, {"step": "cyclo[CCCHCHCH]* → CCHCHCHC*", "values": "as above"}, {"step": "NO* → N* + O*", "values": "as above"}, {"step": "2 H* → H2*", "values": "as above"}, {"step": "H2* → H2(g)", "values": "as above"}, {"step": "Ni* → Ni(s)", "values": "as above"}, {"step": "5/2 NiAl(s) → 1/2 Ni5Al3(s) + Al*", "times": "3/5", "values": "as above"}, {"step": "2/3 Ni(s) + Al* → 1/3 Ni2Al3(s)", "times": "3/2", "values": "as above"}, {"step": "5/9 Ni2Al3(s) → 2/9 Ni5Al3(s) + Al*", "times": "9/10", "values": "as above"}]}, "by_thermodynamics": {"about": "Each reactant's most favourable overall reaction by itself or with the film, whatever its rate, among the calculated solids and this network's gases, by rev-vdW-DF2's free energy at 300 °C.", "NiCp(NO)": {"reaction": "17/3 NiAl(s) + NiCp(NO)(g) → 4/3 Ni5Al3(s) + 1/3 Al2O3(s) + AlN(s) + 15/4 C(s) + 5/4 CH4(g)", "electronic energy, and free energy at 200, 300 and 400 °C with each gas at 1 bar, in eV": {"rev-vdW-DF2": [-9.3, -8.93, -8.85, -8.76], "r²SCAN+rVV10": [-9.83, -9.46, -9.38, -9.3], "optB88-vdW": [-9.89, -9.52, -9.44, -9.35], "RPBE": [-7.26, -6.89, -6.81, -6.72]}, "agreement": "The functionals agree on the sign at 300 °C, where they differ by up to 2.63 eV, or 31% of its mean size."}, "AlI3": "none", "H2": "none"}, "decomposition_in_the_gas": {"method": "Single points in Gaussian bases in our DFT code, on PBE0-D3(BJ) structures, for the single steps that a search with the learned potential OrbMol-v2 found likeliest. Saddles have transition-state theory's rates, and bonds that break without one a ceiling, from rejoining at every collision. The rates are for 10 Pa of the vapour in 100 Pa of N2, and are forward ones alone, so less is lost where the products rejoin. Surfaces, chains and routes of several steps aren't counted, and can be far faster. Against 5 measured rates of silanes' and aluminium alkyls' eliminations at high pressure, the rates were off by a mean factor of 18.1 in ωB97M-V, 19.8 in PBE0-D3(BJ) and 86.0 in r²SCAN-D4. As free-energy barriers, in ωB97M-V, 8 differences between them of over 0.2 eV (0.68 on average) were 29% off, and 100% had the right sign. So ωB97M-V missed our pass mark (tenfold, with differences under 50% off and 85% right in sign). No transition metal's rate was checked, nor the slowing at low pressure. These rates aren't in the simulation.", "NiCp(NO)": {"fastest_at_400_°C": "NiCp(NO) → NiCp + NO", "doubts": ["Some of these results are doubtful; see the notes after them."], "log10 of a ceiling on the calculated channels' forward rate per second at 200, 300 and 400 °C": {"ωB97M-V": [-5.5, -1.3, 1.3], "PBE0-D3(BJ)": [-10.2, -5.0, -1.4], "r²SCAN-D4": [-22.2, -14.8, -9.7], "ωB97M(2)": [-17.9, -11.3, -6.7], "CCSD(T)": [-17.3, -10.8, -6.3]}, "notes_on_the_results": {"doubts": ["ωB97M-V's energy of NiCp(NO) → NiCp + NO is 108 kJ/mol below CCSD(T)'s 351 (both electronic), so the main value is unsure."]}}, "AlI3": {"fastest_at_400_°C": "AlI3 → AlI2 + I", "log10 of a ceiling on the calculated channels' forward rate per second at 200, 300 and 400 °C": {"ωB97M-V": [-21.0, -15.3, -11.3], "PBE0-D3(BJ)": [-20.9, -15.2, -11.2], "r²SCAN-D4": [-20.4, -14.8, -10.9], "ωB97M(2)": [-22.0, -16.1, -12.0], "CCSD(T)": [-21.9, -16.1, -12.0]}, "notes_on_the_results": {"doubts": ["The splitting of Al2I6 isn't counted as decomposition. In ωB97M-V, 14.1% of the formula units in 10 Pa are single AlI3 at 100 °C, and 100% at 400 °C. The total lacks their reactions with each other, and the oligomers' own channels."]}}, "H2": {"fastest_at_400_°C": "H2 → 2 H", "log10 of a ceiling on the calculated channels' forward rate per second at 200, 300 and 400 °C": {"ωB97M-V": [-39.8, -31.6, -25.8], "PBE0-D3(BJ)": [-38.0, -30.1, -24.5], "r²SCAN-D4": [-39.4, -31.3, -25.6], "ωB97M(2)": [-39.8, -31.6, -25.8], "CCSD(T)": [-40.2, -31.9, -26.1]}}}}, "simulated_growth": {"about": "Simulated every 25 °C. Growth is the metal's atoms a nm² in the last cycle, and counts from 0.15. It's unlimited, as in chemical vapour deposition, if it's over 30 or if a dose of the precursor by itself still deposits over a quarter as much after 200 to 1,900 s of it, on the shared steps, which lack any traps or routes that this cycle's add. That deposit may then still be changing, by tenfold or more. What one reactant deposits otherwise is named at about that share, and etching is a net loss of the metal. Such rates assume an endless supply of gas. Self-limited growth needn't be saturated, since the cycle may clear the residues that stop a reactant by itself. A window is where growth is self-limited, the metal's share of the deposit is within 9 at.% of the film's, the precursor doesn't go on depositing with its residues, and no foreign solid is named. One is named only if it's favoured at the end of every dose (in unlimited growth, of the precursor's), among the elements and the incomplete set of compounds, nearly all binary, that were calculated. The face also has to hold over one atom a nm² of each of its foreign elements, even if only in whole ligands, so a solid may be favoured within a window too. Of several, the one that gains most for each of its atoms is named, though another may be more stable. All four functionals put every checked deposition from a halide, a carbonyl or RuO4 too far uphill, by about half of its enthalpy's mean size, so a lack of growth, or etching, may be false even where they agree.", "doubt": "The precursor's carbon has no sink in the model's main runs, so any that stays shuts the face, and limits the growth by assumption. A lack of deposition by the precursor alone, or a window's upper end, is therefore no sign that it's stable. In the other limit, if its carbon can also become graphite with no barrier, which may be too easy, the precursor alone still stops up to 650 °C in rev-vdW-DF2. Other residues, or fragments that don't reach bare C, can still shut the face, so that is no sign of stability either. Near or below the simulated amounts of O*, DFT's layers rebuild the face or react, so their saturation is unsure, and a real face may go on reacting.", "rev-vdW-DF2": {"outcomes": {"50 to 175 °C": "no growth of NiAl, with solid AlN favoured", "200 to 425 °C": "no growth of NiAl, with solid Al2O3 favoured", "450 to 600 °C": "self-limited growth, with solid Al2O3 favoured", "625 to 650 °C": "self-limited growth"}, "°C": [100, 150, 200, 250, 300, 350, 400], "Ni in a cycle": [0, 0, 0, 0.023, 0.02, 0.018, 0.051], "Al in a cycle": [0, 0, 0, 0.023, 0.02, 0.017, 0.046], "Ni from the precursor alone, with no sink for its carbon": [0, 0, 0, 0, 0.024, 0, 0], "Ni from the precursor alone, if its residues can form solids, and its carbon graphite, with no barrier": [0, 0, 0, 0, 0.024, 0, 0.023], "still_changing_in_the_last_cycle": "275 to 375 °C", "earlier_cycles_that_did_grow_where_the_last_doesn't,_if_ten_or_more": {"300 °C": 22, "325 °C": 19, "350 °C": 17, "375 °C": 16, "400 °C": 16}, "C left in broken ligands by its first dose": [0, 0, 0, 0.023, 0.61, 6.8, 12], "at_400_°C_where_the_cycles_give_no_growth": {"left_on_each_nm2": {"O*": 12, "I*": 1.7}, "most_limiting_step": "OH* + H* → H2O*, in the dose and purge of H2. Its barrier on the bare face is 1.05 eV. Made ten times faster both ways, it raises the growth a few cycles later from 0.051 to 0.14, the most of 35 tried that pile up no residue. Over the last 20 of 200 more cycles the mean growth is 0.21 with that haste, and 0.05 without."}}, "r²SCAN+rVV10": {"outcomes": {"50 to 175 °C": "no growth of NiAl, with solid AlN favoured", "200 to 450 °C": "no growth of NiAl, with solid Al2O3 favoured", "475 to 650 °C": "self-limited growth, with solid Al2O3 favoured"}, "°C": [100, 150, 200, 250, 300, 350, 400], "Ni in a cycle": [0, 0, 0, 0, 0.048, 0, 0.022], "Al in a cycle": [0, 0, 0, 0, 0.049, 0.0067, 0.025], "Ni from the precursor alone, with no sink for its carbon": [0, 0, 0, 0, 0.017, 0, 0], "Ni from the precursor alone, if its residues can form solids, and its carbon graphite, with no barrier": [0, 0, 0, 0, 0.017, 0, 0.018], "still_changing_in_the_last_cycle": "300 to 350 °C", "earlier_cycles_that_did_grow_where_the_last_doesn't,_if_ten_or_more": {"325 °C": 31, "350 °C": 20, "375 °C": 15, "400 °C": 14}, "C left in broken ligands by its first dose": [0, 0, 0, 0, 0.11, 1.9, 11], "at_400_°C_where_the_cycles_give_no_growth": {"left_on_each_nm2": {"O*": 13, "I*": 4.0, "Al*": 1.1, "AlI*": 0.065}, "most_limiting_step": "OH* + H* → H2O*, in the dose and purge of H2. Its barrier on the bare face is 1.21 eV. Made ten times faster both ways, it raises the growth a few cycles later from 0.022 to 0.14, the most of 34 tried that pile up no residue. Over the last 20 of 200 more cycles the mean growth is 0.17 with that haste, and 0.022 without."}}, "optB88-vdW": {"outcomes": {"50 to 300 °C": "no growth of NiAl, with solid AlN favoured", "325 to 525 °C": "no growth of NiAl, with solid Al2O3 favoured", "550 to 600 °C": "self-limited growth, off the film's composition, with solid Al2O3 favoured", "625 °C": "self-limited growth, off the film's composition, with solid Al2O3 favoured; a dose converts or removes nearly all of the main solid within reach, so the amounts may depend on that assumed depth", "650 °C": "self-limited growth, off the film's composition"}, "°C": [100, 150, 200, 250, 300, 350, 400], "Ni in a cycle": [0, 0, 0, 0.018, 0.034, 0.0079, 0], "Al in a cycle": [0, 0, 0, 0.017, 0.046, 0.0073, 0], "Ni from the precursor alone, with no sink for its carbon": [0, 0, 0, 0, 0.029, 0, 0.0058], "Ni from the precursor alone, if its residues can form solids, and its carbon graphite, with no barrier": [0, 0, 0, 0, 0.029, 0, 0.0092], "still_changing_in_the_last_cycle": "275 to 400 °C", "earlier_cycles_that_did_grow_where_the_last_doesn't,_if_ten_or_more": {"300 °C": 15, "325 °C": 14, "350 °C": 21, "375 °C": 21, "400 °C": 19}, "C left in broken ligands by its first dose": [0, 0, 0, 0.02, 0.53, 6.2, 12], "at_400_°C_where_the_cycles_give_no_growth": {"left_on_each_nm2": {"O*": 13, "I*": 1.3}, "most_limiting_step": "OH* + H* → H2O*, in the dose and purge of H2. Its barrier on the bare face is 1.06 eV. Made ten times faster both ways, it raises the growth a few cycles later from 0.0037 to 0.0073, the most of 2 tried that pile up no residue. Over the last 20 of 200 more cycles the mean growth is 0.016 with that haste, and 0.0026 without."}}, "RPBE": {"outcomes": {"50 to 175 °C": "no growth of NiAl", "200 to 475 °C": "no growth of NiAl, with solid Al2O3 favoured", "500 to 525 °C": "etching, with solid Al2O3 favoured", "550 °C": "etching", "575 to 650 °C": "etching; a dose converts or removes nearly all of the main solid within reach, so the amounts may depend on that assumed depth"}, "°C": [100, 150, 200, 250, 300, 350, 400], "Ni in a cycle": [0, 0, 0, 0, 0, 0.034, 0.038], "Al in a cycle": [0, 0, 0, 0, 0, 0.028, 0.032], "Ni from the precursor alone, with no sink for its carbon": [0, 0, 0, 0, 0, 0.013, 0.014], "Ni from the precursor alone, if its residues can form solids, and its carbon graphite, with no barrier": [0, 0, 0, 0, 0, 0.013, 0.017], "still_changing_in_the_last_cycle": "375 to 475 °C", "earlier_cycles_that_did_grow_where_the_last_doesn't,_if_ten_or_more": {"400 °C": 22}, "C left in broken ligands by its first dose": [0, 0, 0, 0, 0, 0.025, 0.37], "at_400_°C_where_the_cycles_give_no_growth": {"left_on_each_nm2": {"O*": 7.9, "Ni*": 0.073}, "most_limiting_step": "None was found within a few cycles, but making NO* → NO(g) ten times faster both ways helps later. Over the last 20 of 200 more cycles the mean growth is 0.033 with that haste, and 0.012 without. No other step was followed so long."}}, "rev-vdW-DF2, if every adsorbate crowds every other": {"50 to 300 °C": "no growth of NiAl, with solid AlN favoured", "325 to 475 °C": "no growth of NiAl, with solid Al2O3 favoured", "500 to 625 °C": "self-limited growth, with solid Al2O3 favoured", "650 °C": "self-limited growth"}, "rev-vdW-DF2, if a metal atom can join or leave the film with one halogen, as at a kink": {"50 to 175 °C": "no growth of NiAl, with solid AlN favoured", "200 to 425 °C": "no growth of NiAl, with solid Al2O3 favoured", "450 to 600 °C": "self-limited growth, with solid Al2O3 favoured", "625 to 650 °C": "self-limited growth"}}, "one_simulated_cycle": {"about": "Cycle 79 of rev-vdW-DF2's simulation at 450 °C, on each nm². Only the largest amounts are given.", "doses": [{"dose": "NiCp(NO)", "gases_given_off_less_taken_up": {"H2(g)": 0.27, "NiCp(NO)(g)": -0.17, "HCN(g)": 0.013, "NO(g)": 0.0054}, "left_after_its_purge": {"O*": 11, "N*": 0.15, "CCHCHCC*": 0.14, "I*": 0.059}, "change_in_solids": {"NiAl(s)": -0.26, "Ni5Al3(s)": 0.085}}, {"dose": "AlI3", "gases_given_off_less_taken_up": {"AlI3(g)": -6.6, "AlI(g)": 6.4, "I2(g)": 4.2, "I(g)": 0.78, "HI(g)": 0.06, "HCN(g)": 0.028, "CO(g)": 0.0079}, "left_after_its_purge": {"O*": 11, "I*": 4.3, "C2*": 0.14, "N*": 0.1, "CCHCHCC*": 0.1}, "change_in_solids": {"NiAl(s)": 0.44, "Ni5Al3(s)": -0.087}}, {"dose": "H2", "gases_given_off_less_taken_up": {"HI(g)": 4.2, "H2(g)": -2.8, "C2H2(g)": 0.18, "H2O(g)": 0.16, "NH3(g)": 0.1, "CH3CCH(g)": 0.044, "CpH(g)": 0.041}, "left_after_its_purge": {"O*": 11, "I*": 0.059}, "change_in_solids": {"NiAl(s)": -0.048}}]}, "simulated_window_up_to_400_°C": {"rev-vdW-DF2": "none", "r²SCAN+rVV10": "none", "optB88-vdW": "none", "RPBE": "none", "agreement": "No functional has one.", "rev-vdW-DF2, if every adsorbate crowds every other": "none", "rev-vdW-DF2, if a metal atom can join or leave the film with one halogen, as at a kink": "none"}}